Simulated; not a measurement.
{"material": "Hf₄CuSi₄ on BP(001)", "family": "metallic compounds on III–V and II–VI semiconductors", "design": {"semiconductor": "BP", "face": "(001)", "contact": "Hf4CuSi4"}, "name": "Hf₄CuSi₄ on BP(001)", "semiconductor": "BP", "semiconductor_face": "(001)", "contact": "Hf4CuSi4", "contact_structure": "relaxed from COD 7213544", "contact_space_group": "C2/m", "spin": "none, so any magnetic order is left out", "terminating_element": null, "segregated_element": null, "method": "Periodic cells of alternating semiconductor and contact, each with two interfaces and its own orientation of the contact, which takes the strain. The learned potential PET-MAD chose each cell's endings and arrangement. Our DFT code then relaxed all but the semiconductor's middle in r²SCAN (PAW, 480 eV). A barrier joins r²SCAN's Fermi level to the bulk's HSE06 band edges through the electrostatic potential in that middle, with spin–orbit coupling in the valence edge. It and the interface energy are means of the cell's two interfaces. The interface energy is against the bulk semiconductor and the strained contact, whose strain energy is the learned potential's, at the chemical potentials given, which are in the middle of any range that is left free, and against the pure element for any added atoms. That with no reservoir has each cell at the potentials that favour it least, of those that the two crystals allow. A relaxation has settled once its forces are under 0.12 eV/Å and the next step promises under 0.03 eV, or once they are under 0.35 eV/Å and two steps have gained under 0.03 eV.", "check_against_measurements": {"summary": "This method failed its comparison with measurements on such contacts. Against 47 published barriers of cleanly laid contacts on III–V crystals, nearly all pure metals and two on an antimony-covered face, it was 0.30 eV off (root mean square), and 0.19 eV too low on average. The difference between two contacts on one crystal was 0.22 eV off, which is worse than the 0.17 eV of predicting none, though the difference between two semiconductors under one metal did beat that. These compounds, the ordered alloys and interface energies are unchecked. So these values are this method's, and aren't known to be a real contact's.", "properties": {}}, "notes": ["with one cell, the barrier is that of the arrangement found, and another search could give a different one", "every interface is clean and at 0 K; the search lets the outer 3 to 4 Å of each crystal mix, which for a reactive metal can take up most or all of the contact, as that may be only 11 Å thick", "the search is short and can miss the lowest arrangement, and the barriers have no image lowering or band bending", "the k-mesh is shifted to leave out the zone's centre, so states at a band's very edge aren't sampled; a negative barrier means that the Fermi level lies in the band, and its size is rough", "VASP supplied the band edges' small steps from the k-mesh to the true extrema, and the spin–orbit shift"], "caution": "Some of these results are doubtful; see the notes after them.", "electron_barrier_eV": 0.83, "hole_barrier_eV": 1.12, "hse06_band_gap_eV": 1.95, "interface_energy_J_per_m2": 1.54, "interface_energy_with_no_reservoir_J_per_m2": 2.69, "values_are": "means over the cells", "cells_without_a_result": 0, "barrier_standard_error_eV": 0.14, "barrier_standard_error_is": "from the 0.14 eV by which such a contact's cells usually scatter", "chemical_potentials_against_the_elements_eV": {"B": -0.48, "P": -0.48, "Hf": -0.6, "Cu": -2.38, "Si": -0.6}, "cells": [{"contact_face": "(100)", "contact_strains_percent": [2.5, -6.7], "area_angstrom2": 61.6, "formula": "B60Cu6Hf29P66Si24", "electron_barrier_eV": 0.83, "hole_barrier_eV": 1.12, "interface_energy_J_per_m2": 1.54, "rough_electron_barriers_at_the_semiconductors_upper_and_lower_faces_from_the_field_in_its_middle_eV": [0.75, 0.91], "k_mesh": [4, 4, 1], "largest_force_eV_per_angstrom": 0.095, "relaxation_settled": true, "thickest_mixed_layer_angstrom": 0.0, "contact_atoms": 59, "contact_atoms_over_3.6_angstrom_from_the_semiconductors": 43, "structure_from_the_learned_potential": {"lattice_angstrom": [[3.205, 6.409, 0.0], [-6.409, 6.409, 0.0], [2.031, 0.345, 40.104]], "species": ["Si", "Si", "Cu", "Cu", "Si", "Si", "Hf", "Si", "Si", "Hf", "Hf", "Hf", "Hf", "Hf", "Hf", "P", "P", "P", "P", "P", "P", "B", "B", "B", "B", "B", "B", "P", "P", "P", "P", "P", "P", "B", "B", "B", "B", "B", "B", "P", "P", "P", "P", "P", "P", "B", "B", "B", "B", "B", "B", "P", "P", "P", "P", "P", "P", "B", "B", "B", "B", "B", "B", "P", "P", "P", "P", "P", "P", "B", "B", "B", "B", "B", "B", "P", "P", "P", "P", "P", "P", "B", "B", "B", "B", "B", "B", "P", "P", "P", "P", "P", "P", "B", "B", "B", "B", "B", "B", "P", "P", "P", "P", "P", "P", "B", "B", "B", "B", "B", "B", "P", "P", "P", "P", "P", "P", "B", "B", "B", "B", "B", "B", "P", "P", "P", "P", "P", "P", "B", "B", "B", "B", "B", "B", "P", "P", "P", "P", "P", "P", "Hf", "Hf", "Hf", "Hf", "Hf", "Hf", "Si", "Si", "Si", "Si", "Cu", "Cu", "Si", "Si", "Si", "Si", "Hf", "Hf", "Hf", "Hf", "Hf", "Hf", "Hf", "Hf", "Si", "Si", "Si", "Si", "Cu", "Cu", "Si", "Si", "Si", "Si", "Hf", "Hf", "Hf", "Hf", "Hf", "Hf", "Hf", "Hf", "Si", "Si"], "cartesian_positions_angstrom": [[-0.696, 6.144, -17.093], [-2.27, 2.938, -17.044], [-0.197, 4.028, -16.642], [1.474, 7.216, -16.626], [0.359, 1.92, -16.318], [1.928, 5.03, -16.277], [-1.268, 8.291, -15.749], [-2.321, 10.626, -15.682], [-3.933, 7.464, -15.662], [-2.88, 5.079, -15.614], [-6.194, 6.44, -14.49], [0.059, 5.954, -14.465], [-1.449, 2.698, -14.259], [-4.479, 9.6, -14.211], [-1.398, 9.968, -13.204], [-2.698, 5.39, -13.033], [0.043, 7.842, -12.638], [-3.188, 7.842, -12.527], [0.056, 4.548, -12.46], [0.088, 1.537, -12.45], [-3.339, 11.39, -12.426], [-1.58, 4.843, -11.444], [-1.575, 8.036, -11.402], [1.613, 8.013, -11.384], [-4.731, 8.01, -11.301], [-1.736, 11.242, -11.29], [1.569, 4.753, -11.241], [-1.656, 3.226, -10.271], [-1.56, 6.423, -10.249], [-1.594, 9.624, -10.217], [1.584, 6.414, -10.202], [-4.788, 6.4, -10.202], [-4.78, 9.582, -10.15], [-0.029, 3.208, -9.098], [-3.174, 6.4, -9.091], [-3.199, 3.21, -9.08], [3.204, 6.412, -9.074], [0.0, 6.428, -9.068], [-3.198, 9.598, -9.042], [-0.002, 4.81, -7.951], [-0.016, 1.608, -7.948], [-3.189, 4.808, -7.944], [-3.195, 11.217, -7.936], [-0.004, 8.02, -7.936], [-3.191, 7.994, -7.932], [-4.811, 8.013, -6.813], [1.603, 4.805, -6.81], [-4.797, 4.812, -6.806], [-1.595, 4.806, -6.804], [1.599, 8.013, -6.803], [-1.598, 8.01, -6.795], [-1.6, 3.204, -5.669], [-1.598, 6.406, -5.667], [-1.599, 9.616, -5.67], [-4.807, 6.412, -5.673], [1.603, 3.204, -5.674], [1.601, 6.408, -5.673], [3.205, 6.409, -4.537], [0.002, 3.204, -4.535], [0.002, 6.408, -4.533], [0.002, 9.615, -4.534], [-3.204, 6.411, -4.535], [-3.204, 9.615, -4.536], [0.0, 1.602, -3.399], [0.0, 4.807, -3.399], [0.0, 8.012, -3.399], [-3.205, 4.807, -3.399], [-3.205, 8.012, -3.399], [-3.205, 11.216, -3.399], [-1.602, 11.216, -2.266], [-4.807, 8.012, -2.266], [1.602, 4.807, -2.266], [1.602, 8.012, -2.266], [-1.602, 4.807, -2.266], [-1.602, 8.012, -2.266], [-4.807, 6.409, -1.133], [1.602, 3.205, -1.133], [1.602, 6.409, -1.133], [-1.602, 3.205, -1.133], [-1.602, 6.409, -1.133], [-1.602, 9.614, -1.133], [0.0, 9.614, 0.0], [-3.205, 6.409, 0.0], [-3.205, 9.614, 0.0], [3.205, 6.409, 0.0], [0.0, 3.205, 0.0], [0.0, 6.409, 0.0], [-3.205, 4.807, 1.133], [-3.205, 8.012, 1.133], [-3.205, 11.216, 1.133], [0.0, 1.602, 1.133], [0.0, 4.807, 1.133], [0.0, 8.012, 1.133], [1.602, 8.012, 2.266], [-1.602, 4.807, 2.266], [-1.602, 8.012, 2.266], [-1.602, 11.216, 2.266], [-4.807, 8.012, 2.266], [1.602, 4.807, 2.266], [-1.602, 3.205, 3.399], [-1.602, 6.409, 3.399], [-1.602, 9.614, 3.399], [-4.807, 6.409, 3.399], [1.602, 3.205, 3.399], [1.602, 6.409, 3.399], [3.2, 6.407, 4.518], [0.002, 3.214, 4.54], [0.005, 6.421, 4.53], [0.004, 9.614, 4.546], [-3.206, 6.399, 4.531], [-3.209, 9.602, 4.541], [0.0, 1.591, 5.65], [0.006, 4.838, 5.668], [0.004, 8.009, 5.684], [-3.195, 4.81, 5.683], [-3.212, 7.981, 5.675], [-3.222, 11.223, 5.653], [-1.631, 11.204, 6.771], [-1.572, 1.61, 6.805], [-4.832, 7.98, 6.802], [-1.612, 7.971, 6.815], [1.598, 4.842, 6.816], [-1.569, 4.843, 6.825], [-1.665, 9.594, 7.862], [1.569, 3.201, 7.883], [-1.536, 3.23, 7.904], [-4.842, 6.352, 7.946], [1.639, 6.46, 7.995], [-1.58, 6.409, 8.051], [-3.214, 3.243, 8.848], [-3.265, 9.602, 9.024], [-3.261, 6.384, 9.096], [0.038, 3.19, 9.144], [-3.184, 12.796, 9.174], [0.08, 6.466, 9.192], [-3.326, 4.657, 10.119], [0.087, 8.294, 10.158], [-3.641, 8.012, 10.154], [-3.464, 11.112, 10.268], [0.464, 4.8, 10.326], [0.385, 1.582, 10.354], [-1.794, 9.528, 11.706], [-1.455, 3.544, 11.734], [0.014, 6.744, 11.969], [-3.109, 6.269, 11.988], [1.622, 4.443, 12.976], [-0.027, 1.22, 13.081], [-2.156, 11.695, 13.15], [-3.845, 8.481, 13.176], [-3.285, 4.355, 13.791], [-1.681, 7.69, 13.799], [0.496, 8.655, 14.12], [-1.218, 5.493, 14.153], [-0.624, 3.365, 14.456], [0.975, 6.519, 14.51], [-3.31, 12.155, 15.171], [-4.926, 8.956, 15.182], [-3.877, 6.554, 15.212], [-2.286, 9.78, 15.216], [-0.736, 1.531, 16.442], [0.858, 4.728, 16.458], [-2.447, 4.074, 16.454], [-0.85, 7.288, 16.467], [-2.522, 11.869, 17.74], [-4.121, 8.664, 17.743], [-3.084, 6.274, 17.756], [-1.477, 9.485, 17.756], [-0.965, 5.454, 18.42], [0.644, 8.66, 18.418], [1.162, 6.526, 18.769], [-0.436, 3.321, 18.768], [0.078, 1.189, 19.14], [1.684, 4.396, 19.141], [-4.212, 6.777, 19.814], [-2.609, 9.982, 19.811], [-1.575, 7.595, 19.815], [-3.176, 4.389, 19.822], [-4.838, 8.978, 21.102], [-3.236, 12.176, 21.104], [-0.146, 5.114, 21.091], [-1.745, 1.921, 21.098], [-3.436, 6.5, 22.381], [-1.81, 9.696, 22.37], [-0.796, 7.309, 22.366], [-2.365, 4.122, 22.373]]}, "structure_relaxed_in_r2scan": {"lattice_angstrom": [[3.205, 6.409, 0.0], [-6.409, 6.409, 0.0], [2.058, 0.339, 40.173]], "species": ["Si", "Si", "Cu", "Cu", "Si", "Si", "Hf", "Si", "Si", "Hf", "Hf", "Hf", "Hf", "Hf", "Hf", "P", "P", "P", "P", "P", "P", "B", "B", "B", "B", "B", "B", "P", "P", "P", "P", "P", "P", "B", "B", "B", "B", "B", "B", "P", "P", "P", "P", "P", "P", "B", "B", "B", "B", "B", "B", "P", "P", "P", "P", "P", "P", "B", "B", "B", "B", "B", "B", "P", "P", "P", "P", "P", "P", "B", "B", "B", "B", "B", "B", "P", "P", "P", "P", "P", "P", "B", "B", "B", "B", "B", "B", "P", "P", "P", "P", "P", "P", "B", "B", "B", "B", "B", "B", "P", "P", "P", "P", "P", "P", "B", "B", "B", "B", "B", "B", "P", "P", "P", "P", "P", "P", "B", "B", "B", "B", "B", "B", "P", "P", "P", "P", "P", "P", "B", "B", "B", "B", "B", "B", "P", "P", "P", "P", "P", "P", "Hf", "Hf", "Hf", "Hf", "Hf", "Hf", "Si", "Si", "Si", "Si", "Cu", "Cu", "Si", "Si", "Si", "Si", "Hf", "Hf", "Hf", "Hf", "Hf", "Hf", "Hf", "Hf", "Si", "Si", "Si", "Si", "Cu", "Cu", "Si", "Si", "Si", "Si", "Hf", "Hf", "Hf", "Hf", "Hf", "Hf", "Hf", "Hf", "Si", "Si"], "cartesian_positions_angstrom": [[-0.73, 6.147, -17.15], [-2.295, 2.976, -17.114], [-0.189, 4.053, -16.639], [1.425, 7.226, -16.744], [0.316, 1.917, -16.391], [1.937, 5.064, -16.29], [-1.309, 8.313, -15.851], [-2.326, 10.674, -15.682], [-3.968, 7.469, -15.674], [-2.904, 5.098, -15.66], [-6.227, 6.514, -14.474], [0.06, 6.033, -14.47], [-1.593, 2.615, -14.436], [-4.472, 9.635, -14.284], [-1.384, 9.885, -13.222], [-2.736, 5.402, -13.02], [0.132, 7.853, -12.537], [-3.187, 7.815, -12.522], [0.067, 4.579, -12.419], [0.054, 1.66, -12.416], [-3.34, 11.338, -12.442], [-1.586, 4.826, -11.441], [-1.556, 8.008, -11.393], [1.632, 8.012, -11.287], [-4.738, 8.022, -11.299], [-1.696, 11.239, -11.338], [1.584, 4.77, -11.238], [-1.654, 3.228, -10.227], [-1.555, 6.41, -10.24], [-1.599, 9.623, -10.223], [1.61, 6.405, -10.159], [-4.791, 6.396, -10.213], [-4.774, 9.592, -10.143], [-0.018, 3.214, -9.079], [-3.175, 6.398, -9.096], [-3.216, 3.209, -9.07], [3.223, 6.395, -9.055], [0.005, 6.42, -9.054], [-3.186, 9.599, -9.041], [0.003, 4.807, -7.934], [-0.007, 1.604, -7.94], [-3.197, 4.809, -7.941], [-3.185, 11.209, -7.921], [-0.008, 8.018, -7.929], [-3.188, 7.994, -7.935], [-4.804, 8.01, -6.809], [1.609, 4.803, -6.8], [-4.794, 4.811, -6.794], [-1.599, 4.805, -6.8], [1.601, 8.011, -6.801], [-1.6, 8.006, -6.79], [-1.6, 3.203, -5.666], [-1.599, 6.406, -5.662], [-1.598, 9.614, -5.664], [-4.805, 6.411, -5.666], [1.607, 3.202, -5.669], [1.603, 6.408, -5.668], [3.206, 6.41, -4.534], [0.003, 3.203, -4.534], [0.003, 6.407, -4.531], [0.003, 9.613, -4.532], [-3.203, 6.41, -4.532], [-3.202, 9.615, -4.533], [0.0, 1.602, -3.399], [0.0, 4.807, -3.399], [0.0, 8.012, -3.399], [-3.205, 4.807, -3.399], [-3.205, 8.012, -3.399], [-3.205, 11.216, -3.399], [-1.602, 11.216, -2.266], [-4.807, 8.012, -2.266], [1.602, 4.807, -2.266], [1.602, 8.012, -2.266], [-1.602, 4.807, -2.266], [-1.602, 8.012, -2.266], [-4.807, 6.409, -1.133], [1.602, 3.205, -1.133], [1.602, 6.409, -1.133], [-1.602, 3.205, -1.133], [-1.602, 6.409, -1.133], [-1.602, 9.614, -1.133], [0.0, 9.614, 0.0], [-3.205, 6.409, 0.0], [-3.205, 9.614, 0.0], [3.205, 6.409, 0.0], [0.0, 3.205, 0.0], [0.0, 6.409, 0.0], [-3.205, 4.807, 1.133], [-3.205, 8.012, 1.133], [-3.205, 11.216, 1.133], [0.0, 1.602, 1.133], [0.0, 4.807, 1.133], [0.0, 8.012, 1.133], [1.602, 8.012, 2.266], [-1.602, 4.807, 2.266], [-1.602, 8.012, 2.266], [-1.602, 11.216, 2.266], [-4.807, 8.012, 2.266], [1.602, 4.807, 2.266], [-1.602, 3.205, 3.399], [-1.602, 6.409, 3.399], [-1.602, 9.614, 3.399], [-4.807, 6.409, 3.399], [1.602, 3.205, 3.399], [1.602, 6.409, 3.399], [3.198, 6.406, 4.515], [0.003, 3.212, 4.539], [0.006, 6.42, 4.528], [0.006, 9.611, 4.542], [-3.206, 6.397, 4.529], [-3.21, 9.602, 4.539], [-0.002, 1.587, 5.649], [0.008, 4.838, 5.667], [0.007, 8.007, 5.682], [-3.192, 4.805, 5.677], [-3.212, 7.978, 5.672], [-3.223, 11.223, 5.65], [-1.629, 11.204, 6.753], [-1.572, 1.606, 6.808], [-4.834, 7.977, 6.793], [-1.607, 7.969, 6.804], [1.596, 4.844, 6.817], [-1.564, 4.833, 6.82], [-1.658, 9.598, 7.842], [1.566, 3.2, 7.878], [-1.534, 3.222, 7.912], [-4.832, 6.348, 7.93], [1.646, 6.459, 8.008], [-1.568, 6.401, 8.037], [-3.221, 3.246, 8.843], [-3.258, 9.602, 8.983], [-3.249, 6.379, 9.069], [0.048, 3.178, 9.163], [-3.164, 12.794, 9.172], [0.086, 6.451, 9.218], [-3.295, 4.666, 10.106], [0.074, 8.308, 10.153], [-3.595, 8.018, 10.092], [-3.438, 11.102, 10.222], [0.526, 4.808, 10.356], [0.424, 1.566, 10.353], [-1.796, 9.571, 11.749], [-1.489, 3.591, 11.79], [0.081, 6.799, 11.983], [-3.112, 6.278, 12.006], [1.592, 4.467, 13.066], [-0.042, 1.239, 13.105], [-2.169, 11.722, 13.162], [-3.866, 8.496, 13.171], [-3.28, 4.398, 13.817], [-1.697, 7.701, 13.804], [0.465, 8.68, 14.156], [-1.18, 5.51, 14.163], [-0.629, 3.374, 14.491], [0.978, 6.556, 14.553], [-3.308, 12.175, 15.217], [-4.923, 8.972, 15.221], [-3.872, 6.578, 15.217], [-2.279, 9.805, 15.216], [-0.738, 1.54, 16.472], [0.854, 4.739, 16.468], [-2.45, 4.094, 16.486], [-0.863, 7.314, 16.498], [-2.538, 11.877, 17.783], [-4.13, 8.674, 17.786], [-3.093, 6.284, 17.767], [-1.486, 9.504, 17.766], [-0.958, 5.467, 18.426], [0.645, 8.676, 18.432], [1.159, 6.536, 18.783], [-0.438, 3.332, 18.796], [0.07, 1.194, 19.17], [1.68, 4.404, 19.169], [-4.211, 6.783, 19.849], [-2.603, 9.987, 19.852], [-1.563, 7.602, 19.808], [-3.161, 4.404, 19.827], [-4.848, 8.98, 21.105], [-3.236, 12.175, 21.118], [-0.143, 5.138, 21.105], [-1.754, 1.928, 21.117], [-3.446, 6.507, 22.412], [-1.833, 9.702, 22.422], [-0.81, 7.314, 22.372], [-2.375, 4.132, 22.377]]}}], "notes_on_the_results": {"notes": ["in cell 1 the two interfaces together are rich in the semiconductor's anions, as the search could choose among a face's endings and add atoms; a real contact with fewer to draw on could have another barrier", "the search could add or remove atoms at the chemical potentials given, as if from a reservoir, and the interface energy includes what that gained; had the two crystals been their only source, with pure elements left over, the same cells would give 2.69 J/m², or less if those elements reacted in turn"]}, "run_times": ["structure search with the learned potential PET-MAD (185 atoms): 1,015 s on 16 vCPUs (AMD EPYC).", "r²SCAN relaxation in our DFT code (185 atoms): 240 s on 16 vCPUs (Intel Xeon).", "r²SCAN single point in our DFT code (185 atoms): 876 s on 16 vCPUs (AMD EPYC)."]}